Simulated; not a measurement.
{"formula": "Sr2ZnBiSb", "space_group": "Cmc2_1", "property": "spin–orbit splittings at the band edges", "method": {"name": "r²SCAN with spin–orbit coupling", "program": "dft", "known_error": "In our tests on 11 semiconductors with no atom heavier than tellurium, r²SCAN's split-off energies were typically 5% under the measured ones (in Carrier and Wei, arXiv:cond-mat/0403409), while its gaps are usually too narrow, and its spin splittings have had only one test against measurement (Sakano et al., arXiv:1205.3005)."}, "notes": ["The bands, and so the gap, were made self-consistent with spin–orbit coupling, with no atom moved.", "Coordinates of k are in the reciprocal axes of the conventional cell.", "The remaining notes are on the crystal's structure and ground state.", "The ground state's two gaps alone don't show whether spin–orbit coupling has inverted the bands.", "Without spin–orbit coupling, the gap in r²SCAN+rVV10 of a compound of Pb, Bi or Po can be far wider than the real one, as it is in PbTe and Bi₂Te₃.", "With spin–orbit coupling a gap in r²SCAN+rVV10 is usually too narrow, unless the bands are inverted, so it needn't be nearer the real one than the gap without."], "caution": "Some of these results are doubtful; see the notes after them.", "structure": {"cell": {"a": 4.716, "b": 17.783, "c": 7.715}, "sites": [["Sr", "4a", 0, 0.0222, 0], ["Sr", "4a", 0, 0.2033, 0.3019], ["Zn", "4a", 0, 0.4126, 0.151], ["Bi", "4a", 0, 0.1661, 0.7372], ["Sb", "4a", 0, 0.4344, 0.7861]], "relaxed_in": "r²SCAN+rVV10", "starting_structure": "a calculated one from the Open Quantum Materials Database"}, "values": {"r²SCAN_gap_without_the_coupling_eV": 0.52, "r²SCAN_gap_with_the_coupling_eV": 0.18, "valence_top_at": "near k = (0, 0.06, 0)", "conduction_bottom_at": "near k = (0.01, 0.02, 0)", "valence_spin_splitting_meV": 28, "valence_spin_splitting_coefficient_α_eV_Å": 1.1, "conduction_spin_splitting_meV": 30, "conduction_spin_splitting_coefficient_α_eV_Å": 1.4}, "ground_state": {"method": "r²SCAN+rVV10", "program": "dft", "energy_above_hull_meV_per_atom": 21, "magnetic_order": "none"}, "notes_on_the_results": {"notes": ["In so narrow a gap the coupling may have inverted the bands, which this calculation doesn't check.", "Without the coupling, the valence edge at Γ has three levels within 69 meV. With it, the second pair of levels there lies 85 meV lower than the first, and the third 1.02 eV lower. The closest fit to one threefold level has a split-off energy of 975 meV. That doesn't count as a value, since the coupling may have carried them past the other edge.", "Without the coupling, the conduction edge isn't a threefold level that lies clear of the other bands, so it gets no split-off energy.", "Spins at the valence edge: the band's two branches lie 28 meV apart. The edge lies 0.022 Å⁻¹ from Γ, where time reversal makes them meet, and 11 meV higher than the band there. Near Γ they part by 2αk, with a linear coefficient α of 1.12 eV Å along [0 1 0], 0.78 along [1 0 0], and next to nothing at right angles to both. The spins circle round the point at right angles to k, in Rashba's pattern. Their component along any one axis makes up at most 54% of their squared length, with each direction of k weighted by its splitting squared. Rashba's pattern makes up 100% of the spins' squared length, with the same weights.", "Spins at the conduction edge: the band's two branches lie 30 meV apart. The edge lies 0.012 Å⁻¹ from Γ, where time reversal makes them meet, and 9.2 meV lower than the band there. Near Γ they part by 2αk, with a linear coefficient α of 1.42 eV Å along [0 1 0], 1.34 along [1 0 0], and next to nothing at right angles to both. The spins circle round the point at right angles to k, in Rashba's pattern. Their component along any one axis makes up at most 51% of their squared length, with each direction of k weighted by its splitting squared. Rashba's pattern makes up 100% of the spins' squared length, with the same weights."]}, "run_times": {"this_property": ["r²SCAN single point, 2 runs (10 atoms): 13 s (36 k-points) and 29 s (144 k-points) on 4 vCPUs (AMD EPYC).", "r²SCAN single point with band energies (10 atoms, 80 k-points, bands at 102 k-points): 19 s on 16 vCPUs (AMD EPYC).", "r²SCAN single point with band energies (10 atoms, 80 k-points, bands at 16 k-points): 18 s on 4 vCPUs (AMD EPYC).", "r²SCAN+SOC single point with band energies (10 atoms, 48 k-points, with a search for the band edges over many further k-points): 1.7 min on 16 vCPUs (Intel Xeon).", "Together these used 37 vCPU-minutes."]}}